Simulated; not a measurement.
{"formula": "ZrNb3Co8", "space_group": "P3m1", "property": "orbital make-up of the electronic states", "method": {"name": "r²SCAN, with Löwdin's projections of the states", "program": "our DFT code", "known_error": "In our tests on 61 crystals, our DFT code and VASP agreed within 0.05 eV on a centre and 1 point on a share nine times in ten, but another choice of orbitals often changes a share by 10 to 60% of itself, and typically moves a centre by 0.1 eV, or by 0.3 for an early metal's d and 0.7 for a metal's p."}, "notes": ["Our DFT code projects the states on free atoms' orbitals, made orthogonal by Löwdin's method, and our own script averages over energy, so counts and shares are approximate.", "A shell's centre is the mean energy of the middle 80% of its filled states, over all its element's atoms, and its marks are the means around their 10% and 90% points. Its count includes its share of the bonds, so a formally empty shell has one too.", "Energies are from the Fermi level, and states are counted down to −12 eV, or −17 for Zr 4d and Nb 4d. A shell may have gaps between its marks, so its centre is a mean and needn't be a level. Weight in a distant band can pull a mark far out, and the centre too.", "Densities of states are of both spins, and are converged to about 5%, except beside narrow peaks and in dips. Those at the Fermi level are averaged over about 0.1 eV, so beside a steep edge they take in its tail.", "The rest of the states lies in shells that aren't named, such as most elements' outer s, or in no orbital, as between the atoms. Most metals' empty p shells aren't projected on, so their neighbours' counts and shares take in part of that weight.", "The remaining notes are on the crystal's structure and ground state.", "r²SCAN puts the magnetic metals Cr, Fe and Co too low in energy beside many of their compounds, so one that has been made can seem unstable, most of all where that element is among its competing phases.", "r²SCAN can give a metal moments that are too large, or that the real one lacks, and can choose the wrong order."], "values": {"filled_shells": {"Zr 4d": {"electrons_per_atom": 3.2, "centre_eV": -2.68, "lower_mark_eV": -5.0, "upper_mark_eV": -0.5}, "Nb 4d": {"electrons_per_atom": 4.4, "centre_eV": -2.33, "lower_mark_eV": -4.8, "upper_mark_eV": -0.3}, "Co 3d": {"electrons_per_atom": 7.7, "centre_eV": -2.69, "lower_mark_eV": -4.5, "upper_mark_eV": -0.8}}, "states_at_the_fermi_level_per_eV_per_atom": 0.83, "mean_states_per_eV_per_atom_in_ranges_from_the_fermi_level": {"−1.5 to 0 eV": 1.03, "−0.3 to 0 eV": 1.29, "0 to 0.3 eV": 1.07, "0 to 1.5 eV": 1.14}, "shares_at_the_fermi_level_percent": {"Co 3d": 59, "Nb 4d": 25, "Zr 4d": 7, "the rest": 8}, "states_at_the_fermi_level_per_eV_per_atom_of_its_element": {"Zr 4d": 0.69, "Nb 4d": 0.84, "Co 3d": 0.74}}, "structure": {"cell": {"a": 4.823, "c": 7.889}, "sites": [["Zr", "1a", 0, 0, 0], ["Nb", "1a", 0, 0, 0.3878], ["Nb", "1b", "1/3", "2/3", 0.4889], ["Nb", "1b", "1/3", "2/3", 0.8573], ["Co", "1c", "2/3", "1/3", 0.4387], ["Co", "1c", "2/3", "1/3", 0.9411], ["Co", "3d", 0.4977, 0.5023, 0.186], ["Co", "3d", 0.8358, 0.1642, 0.6868]], "relaxed_in": "r²SCAN", "starting_structure": "a calculated one from the Alexandria database"}, "ground_state": {"method": "r²SCAN", "program": "our DFT code", "energy_above_hull_meV_per_atom": 53, "magnetic_order": "ferromagnetic"}, "notes_on_the_results": {"notes": ["Within 1.5 eV of the Fermi level the density of states, per eV and atom and averaged over about 0.1 eV, is highest (1.43) at +0.60 eV. Within 1.5 eV of the Fermi level it is lowest (0.59) at −0.95 eV."]}, "run_times": {"this_property": ["Our DFT code, r²SCAN single point with density of states (12 atoms, 405 k-points, 2,304-point k-mesh for the density of states, spin-polarised): 99 s on 16 vCPUs (AMD EPYC)."]}}